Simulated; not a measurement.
{"formula": "TlIn5Br6", "space_group": "C2/m", "property": "orbital make-up of the electronic states", "method": {"name": "r²SCAN+rVV10, with Löwdin's projections of the states", "program": "our DFT code", "known_error": "In our tests on 61 crystals, our DFT code and VASP agreed within 0.05 eV on a centre and 1 point on a share nine times in ten, but another choice of orbitals often changes a share by 10 to 60% of itself, and typically moves a centre by 0.1 eV, or by 0.3 for an early metal's d and 0.7 for a metal's p."}, "notes": ["Our DFT code projects the states on free atoms' orbitals, made orthogonal by Löwdin's method, and our own script averages over energy, so counts and shares are approximate.", "A shell's centre is the mean energy of the middle 80% of its filled states, over all its element's atoms, and its marks are the means around their 10% and 90% points. Its count includes its share of the bonds, so a formally empty shell has one too.", "Energies are from the valence-band top, and states are counted down to −17 eV. A shell may have gaps between its marks, so its centre is a mean and needn't be a level. Weight in a distant band can pull a mark far out, and the centre too.", "The shares of the highest filled and the lowest empty state are means over any states that are degenerate with them. Those within 0.3 eV can differ, since a flatter band nearby can outweigh that state.", "The rest of the states lies in shells that aren't named, such as most elements' outer s, or in no orbital, as between the atoms.", "These states are calculated without spin–orbit coupling, which would split Br 4p, In 5p and Tl 6p.", "The remaining notes are on the crystal's structure and ground state.", "Without spin–orbit coupling, the gap in r²SCAN+rVV10 of a halide of Tl or Pb is typically about 10% too narrow."], "structure": {"cell": {"a": 8.036, "b": 13.907, "c": 8.038, "beta": 109.44}, "sites": [["Tl", "2a", 0, 0, 0], ["In", "2d", 0, 0.5, 0.5], ["In", "4g", 0, 0.3328, 0], ["In", "4h", 0, 0.1655, 0.5], ["Br", "4i", 0.2528, 0, 0.7512], ["Br", "8j", 0.2482, 0.3325, 0.7482]], "relaxed_in": "r²SCAN+rVV10", "starting_structure": "a calculated one from the Alexandria database"}, "values": {"filled_shells": {"Tl 6s": {"electrons_per_atom": 2.0, "centre_eV": -4.87, "lower_mark_eV": -5.9, "upper_mark_eV": -1.8}, "Tl 6p": {"electrons_per_atom": 0.8, "centre_eV": null, "lower_mark_eV": null, "upper_mark_eV": -1.7}, "In 5s": {"electrons_per_atom": 1.9, "centre_eV": -3.12, "lower_mark_eV": -5.2, "upper_mark_eV": -0.7}, "In 5p": {"electrons_per_atom": 0.8, "centre_eV": null, "lower_mark_eV": null, "upper_mark_eV": -1.9}, "Br 4p": {"electrons_per_atom": 5.3, "centre_eV": -3.2, "lower_mark_eV": -4.9, "upper_mark_eV": -1.5}}, "shares_within_0.3_eV_of_the_valence_band_top_percent": {"In 5s": 47, "Br 4p": 46, "In 5p": 3, "Tl 6s": 2, "Tl 6p": 1, "the rest": 1}, "shares_within_0.3_eV_of_the_conduction_band_bottom_percent": {"In 5p": 68, "Tl 6p": 13, "Br 4p": 3, "In 5s": 1, "the rest": 14}, "shares_of_the_highest_filled_state_percent": {"Br 4p": 49, "In 5s": 48, "Tl 6s": 2, "the rest": 1}, "shares_of_the_lowest_empty_state_percent": {"In 5p": 71, "Tl 6p": 14, "the rest": 15}}, "ground_state": {"method": "r²SCAN+rVV10", "program": "our DFT code", "energy_above_hull_meV_per_atom": 69, "magnetic_order": "none"}, "notes_on_the_results": {"notes": ["Part of Tl 6p lies far down, among the s bands, which pull its lower mark down to −15.4 eV, and can pull its centre too, which comes out at −5.03 eV, so neither is given as a value.", "Part of In 5p lies far down, among the s bands, which pull its lower mark down to −15.4 eV, and can pull its centre too, which comes out at −4.90 eV, so neither is given as a value."]}, "run_times": {"this_property": ["Our DFT code, r²SCAN+rVV10 single point with density of states (12 atoms, 4×4×4 k-mesh, 648-point k-mesh for the density of states): 50 s on 16 vCPUs (Intel Xeon)."]}}